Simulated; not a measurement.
{"formula": "Cs2LiRuBr6", "space_group": "P-3m1", "property": "band gap and magnetic moments under pressure", "method": {"name": "r²SCAN+rVV10, from cells of slightly less and more volume with the shape and atoms relaxed, at 0 K", "program": "dft", "known_error": "In our tests of r²SCAN on nine mostly stiff crystals without moments, the gap's dE/d ln V was on average 1.0 eV from the measured one and its dE/dP 7 meV per GPa, though a soft crystal's error per GPa can be many times that, and those tests say nothing of a magnet's slopes."}, "notes": ["The remaining notes are on the crystal's structure and ground state.", "Without a U, the gap in r²SCAN+rVV10 of a compound with moments on an open d shell can be several times too narrow.", "r²SCAN+rVV10 can choose the wrong magnetic order, or give one to a crystal that really has none."], "caution": "Some of these results are doubtful; see the notes after them.", "values": {"gap_slope_with_pressure_meV_per_GPa": -53.5, "gap_slope_with_log_volume_eV": 0.94, "least_direct_gap_slope_with_log_volume_eV": 0.94, "log_moment_slope_with_log_volume": 0.18, "hydrostatic_bulk_modulus_GPa": 17.5}, "structure": {"cell": {"a": 7.448, "c": 6.297}, "sites": [["Cs", "2d", "1/3", "2/3", 0.25], ["Li", "1a", 0, 0, 0], ["Ru", "1b", 0, 0, 0.5], ["Br", "6i", 0.1602, 0.8398, 0.7317]], "relaxed_in": "r²SCAN+rVV10", "starting_structure": "a calculated one, made by putting other elements into a structure from the Materials Project or the Crystallography Open Database and relaxing it with the learned potential PET-OMat"}, "ground_state": {"method": "r²SCAN+rVV10", "program": "dft", "energy_above_hull_meV_per_atom": 0, "band_gap_eV": 0.58, "magnetic_order": "antiferromagnetic", "kind_of_order_is_decided_in_this_method": false}, "notes_on_the_results": {"notes": ["With 2% less and more volume (steps of 0.02 in ln V), and the shape and atoms relaxed, in the same magnetic order, the pressure changes by +0.38 and −0.32 GPa, which is a bulk modulus of 17.5 GPa. Each 1% of volume changes a by 0.32% and c by 0.36%.", "The r²SCAN+rVV10 gap changes by −19 meV when squeezed and by +18 meV when stretched, so dE/d ln V is 0.94 eV and dE/dP is −53.5 meV per GPa.", "The gap stays direct, so the least direct gap has nearly the same slope.", "The integral of the spin density's size, which is 0.12 μB per atom, changes by −0.37% when squeezed and by +0.34% when stretched, so d ln m/d ln V is 0.18.", "A slope of under 1 eV in the volume is within the method's error, so even its sign is unsure.", "The remaining notes are on the crystal's structure and ground state.", "The magnetic order is undecided, since the lowest states are too close to rank with confidence.", "In its magnetic order, a distortion shifts atoms by up to 0.02 Å, which is averaged out in the structure that is given.", "The ground state leaves out spin–orbit coupling, which is strong on Ru, and can change or remove the moments, and with them the order and any gap."]}, "run_times": {"this_property": ["r²SCAN+rVV10 relaxation in a fixed cell, 9 runs (20 atoms, 60 k-points, spin-polarised): from 22 s (1 step) to 3.8 min (4 steps) on 16 vCPUs, summing to 12 min.", "r²SCAN+rVV10 single point with band energies, 3 runs (20 atoms, 60 k-points, bands at 27 k-points, spin-polarised): 29 to 59 s each on 16 vCPUs (Intel Xeon), summing to 2.2 min.", "Together these used 3.7 vCPU-hours."]}}